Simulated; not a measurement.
{"formula": "CsKPtF6", "space_group": "P-31c", "property": "spin–orbit splittings at the band edges", "method": {"name": "r²SCAN with spin–orbit coupling", "program": "dft", "known_error": "In our tests on 11 semiconductors with no atom heavier than tellurium, r²SCAN's split-off energies were typically 5% under the measured ones (in Carrier and Wei, arXiv:cond-mat/0403409), while its gaps are usually too narrow, and its spin splittings have had only one test against measurement (Sakano et al., arXiv:1205.3005)."}, "notes": ["The bands, and so the gap, were made self-consistent with spin–orbit coupling, with no atom moved.", "The crystal has an inversion, which with time reversal keeps every level twofold, so no band's spins are split.", "The remaining notes are on the crystal's structure and ground state.", "In our tests on compounds of Rh, Ir, Pd, Pt or Au with oxygen or a halogen, the gap in r²SCAN was typically 30 to 50% narrower than HSE06's, which may itself be too wide.", "With spin–orbit coupling a gap in r²SCAN is usually too narrow, so it needn't be nearer the real one than the gap without."], "structure": {"cell": {"a": 6.345, "c": 11.461}, "sites": [["Cs", "2b", 0, 0, 0], ["K", "2c", "1/3", "2/3", 0.25], ["Pt", "2d", "2/3", "1/3", 0.25], ["F", "12i", 0.0798, 0.4154, 0.6533]], "relaxed_in": "r²SCAN", "starting_structure": "a calculated one from the Alexandria database"}, "values": {"r²SCAN_gap_without_the_coupling_eV": 3.45, "r²SCAN_gap_with_the_coupling_eV": 3.13, "valence_top_at": "M", "conduction_bottom_at": "Γ", "valence_spin_splitting_meV": 0, "valence_spin_splitting_coefficient_α_eV_Å": 0, "conduction_spin_splitting_meV": 0, "conduction_spin_splitting_coefficient_α_eV_Å": 0}, "ground_state": {"method": "r²SCAN", "program": "dft", "energy_above_hull_meV_per_atom": 48, "magnetic_order": "none"}, "notes_on_the_results": {"notes": ["Without the coupling, neither edge is a threefold level that lies clear of the other bands, so no split-off energy is given."]}, "run_times": {"this_property": ["r²SCAN+SOC single point with band energies (18 atoms, 32 k-points, with a search for the band edges over many further k-points): 12 s on 16 vCPUs (Intel Xeon)."]}}